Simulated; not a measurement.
{"formula": "Cu4BiP10", "space_group": "R3m", "property": "optical response and colour of a metal", "method": {"name": "r²SCAN", "program": "dft", "known_error": "In our tests on 21 metals, its reflectance near 633 nm missed the measured one by 4 percentage points in the median, but by 19 to 28 in copper, TiN and AuAl₂, and in an earlier test by 38 in VN."}, "notes": ["The spectrum is that of independent particles, without local fields or spin–orbit coupling. The free electrons' damping isn't calculated, but taken as 0.1 eV. The transitions between bands are smeared by 0.1 eV, and their lifetimes, which would smooth peaks and dips, are left out.", "A reflectance is a flat surface's at normal incidence, and the colour is that of its mirror reflection in daylight. They and ε are means over polarisations. The film is free-standing and has that mean ε, and the sunlight is AM1.5G. The sphere is far smaller than the wavelength, and a value for a range is a mean over photon energy.", "r²SCAN puts the filled d bands of Cu too high, so any transitions from them begin too low, in a true metal by some tenths of an eV.", "The lowest plasmon is taken as the first energy at which ε₁ rises through zero with an ε₂ under 2, or under 5 if that zero is sharp. The strongest peak of energy loss can lie far higher. Over 8 eV ε₁ often grazes zero, so the plasmon can be many eV wide, and another zero could have counted. Its energy hasn't been tested against measurement."], "values": {"unscreened_plasma_energy_of_free_electrons_eV": 2.51, "least_unscreened_plasma_energy_over_polarisations_eV": 1.98, "polarisation_of_plasmon_and_onset": "across c", "lowest_plasmon_eV": 18.38, "interband_onset_eV": null, "reflectance_percent": {"450 nm": 41, "550 nm": 38, "633 nm": 39, "650 nm": 39}, "permittivity_at_633_nm": {"ε1": 11, "ε2": 11}, "interband_ε2": {"0.5 eV": 11, "0.75 eV": 10, "1 eV": 8.7, "1.25 eV": 10, "1.5 eV": 9.7, "2 eV": 11, "3 eV": 16, "5 eV": 11}, "colour_CIELAB": {"L*": 68, "a*": 2, "b*": -3, "C*": 3}, "sunlight_absorbed_by_an_opaque_piece_percent": 60, "daylight_through_a_10_nm_film_percent": 36, "width_of_hyperbolic_range_eV": 0.0, "absorption_of_a_small_sphere_in_water_um2_per_um3": {"400 to 700 nm": 8.4, "700 to 1350 nm": 4.5}, "mean_interband_ε2_from_800_to_2500_nm": 9.9}, "structure": {"cell": {"a": 7.329, "c": 17.776}, "sites": [["Cu", "3a", 0, 0, 0], ["Cu", "9b", 0.1531, 0.8469, 0.2082], ["Bi", "3a", 0, 0, 0.4432], ["P", "3a", 0, 0, 0.8729], ["P", "9b", 0.1618, 0.8382, 0.8306], ["P", "9b", 0.1636, 0.8364, 0.7075], ["P", "9b", 0.171, 0.829, 0.3329]], "relaxed_in": "r²SCAN", "starting_structure": "a calculated one, made by putting other elements into a structure from the Materials Project or the Crystallography Open Database and relaxing it with the learned potential PET-OMat"}, "ground_state": {"method": "r²SCAN", "program": "dft", "energy_above_hull_meV_per_atom": 23, "magnetic_order": "none"}, "notes_on_the_results": {"notes": ["The free electrons' plasma energy is 2.51 eV (2.7 across c and 2.0 along c). The plasmon is given for light polarised across c, where the crystal conducts best. That polarisation's ε₁ first rises through zero at 0.57 eV, but with an ε₂ of 17 that is too damped to count as a plasmon. The lowest zero that is sharp, or has little loss, is the plasmon at 18.38 eV.", "Up to 8 eV, the mean ε₂ of the transitions between bands has local peaks of 11 at 0.6 eV and 17 at 3.2 eV. For light polarised across c, the ε₂ of the transitions between bands is already over 1 at 0.3 eV, the lowest energy that is looked at, so no onset is given. A clear window, in which it stays under 1 just above the plasmon, is looked for only where the plasmon lies under 5 eV.", "At 633 nm, depending on the polarisation, it reflects 40% across c and 37% along c, a contrast of 3 points.", "The absorption of a small sphere of it in water has no strong, clear peak between 0.5 and 5 eV, but rises to 48 μm² per μm³ by 5 eV. The sphere's plasmon needs ε₁ near −3.5 and a small ε₂.", "From 0.41 eV to 0.57 eV, ε₁ is negative for one polarisation and positive for another. But to count as hyperbolic it has to be larger in size than ε₂ in both, and no such range is 0.05 eV wide. Within that stretch it comes nearest at 0.47 eV, where ε is −6.9 + 19i across c and 4.0 + 9.9i along c."]}, "run_times": {"this_property": ["r²SCAN single point with independent-particle optics (15 atoms, 6×6×6 k-mesh, 152 bands, k·p interpolation between the k-points): 82 s on 4 vCPUs (AMD EPYC)."]}}